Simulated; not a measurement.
{"formula": "BaAg2SiO4", "space_group": "I-42m", "property": "Bader charges", "method": {"name": "r²SCAN, with Bader's analysis of the density", "program": "our DFT code", "known_error": "In our tests on over 100 crystals, our DFT code's and VASP's mean charges of an element differed by 0.01 e in the median, and by about 0.3 e at most, in perchlorates, where our DFT code's match a calculation with all the electrons."}, "notes": ["A Bader charge is not an oxidation state: in a salt it's usually smaller, and in an alloy it also counts how the atoms share the space.", "Our own script averages the atoms' charges, and gives any maximum of the density on a bond between two like atoms of a non-metal or metalloid to those atoms.", "The remaining notes are on the crystal's structure and ground state.", "r²SCAN puts Cu's and Ag's filled d levels too high, so such a compound's gap is typically 0.8 to 1.5 eV too narrow, and can close."], "values": {"mean_charges_e": {"Ag": 0.59, "Ba": 1.57, "Si": 3.29, "O": -1.51}, "mean_basin_volumes_Å3": {"Ag": 18.3, "Ba": 22.7, "Si": 2.9, "O": 13.8}}, "structure": {"cell": {"a": 5.828, "c": 6.917}, "sites": [["Ag", "4d", 0, 0.5, 0.25], ["Ba", "2a", 0, 0, 0], ["Si", "2b", 0, 0, 0.5], ["O", "8i", 0.1639, 0.1639, 0.3643]], "relaxed_in": "r²SCAN", "starting_structure": "a calculated one from the Open Quantum Materials Database"}, "ground_state": {"method": "r²SCAN", "program": "our DFT code", "energy_above_hull_meV_per_atom": 65, "magnetic_order": "none"}, "run_times": {"this_property": ["Our DFT code, r²SCAN single point with Bader charges (8 atoms, 7×7×7 k-mesh): 19 s on 4 vCPUs (Intel Xeon)."]}}